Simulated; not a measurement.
{"formula": "BaAs2O6", "space_group": "C2/c", "property": "surface energy and band edges", "of": {"face": "(0 2 1)", "termination": "3 O, with O at 0.18 Å beneath it as cut"}, "method": {"name": "r²SCAN on a slab, with HSE06 for the band edges that are marked so", "program": "dft", "known_error": "In our tests on ten faces, ionisation energies were on average 0.4 eV off in HSE06 and 0.8 in r²SCAN, and up to 1.1 and 1.7 too low (MgO), and seven faces' affinities 0.3 and 0.4 eV off on average, and up to 0.9 and 1.2; the surface energy is untested."}, "notes": ["The band edges are the crystal's own, and leave out the face's states in the gap.", "The cut breaks 8.4 Ba–O (2.70 to 2.83 Å) and 2.8 As–O (1.82 Å) bonds per nm², for the two new faces together.", "The slab is bare and stoichiometric. A learned potential (PET-OMat) chose its cut and starting positions, from which r²SCAN relaxed it, with its middle held. A reconstruction may have been missed.", "The remaining notes are on the crystal's structure and ground state.", "A real form can lie above another if it is made at high pressure or temperature. DFT can also misrank two forms, as r²SCAN puts rutile above anatase, and hcp Co above bcc.", "The gap in r²SCAN is typically 20 to 30% too narrow, by our tests."], "values": {"surface_energy_J_per_m2": 0.49, "ionisation_energy_eV": 7.57, "electron_affinity_eV": 3.72, "ionisation_energy_hse06_eV": 8.38, "electron_affinity_hse06_eV": 3.38, "gap_at_face_eV": 3.49, "filled_surface_states_above_valence_top_eV": 0.36, "tensile_surface_stress_averaged_over_directions_N_per_m": 0.8, "outer_atoms_move_out_from_slab_middle_A": {"O": {"least": 0.0, "greatest": 0.17}}}, "structure": {"cell": {"a": 7.358, "b": 17.848, "c": 4.991, "beta": 128.47}, "sites": [["Ba", "4e", 0, 0.1442, 0.25], ["As", "4e", 0, 0.5344, 0.25], ["As", "4e", 0, 0.6878, 0.25], ["O", "8f", 0.1443, 0.2678, 0.6459], ["O", "8f", 0.1776, 0.4695, 0.6059], ["O", "8f", 0.1834, 0.3844, 0.0374]], "relaxed_in": "r²SCAN", "starting_structure": "a calculated one from the Materials Project", "slab": {"atoms": 90, "thickness_A": 17.9, "surface_cell": {"a": 7.36, "b": 9.76, "gamma": 86.6}}}, "ground_state": {"method": "r²SCAN", "program": "dft", "energy_above_hull_meV_per_atom": 10, "magnetic_order": "none"}, "notes_on_the_results": {"notes": ["The remaining notes are on the crystal's structure and ground state.", "The crystal lies 10 meV per atom above another structure of this formula, one built by analogy with a form of SrAs₂O₆, in space group P6_3/mcm."]}, "run_times": {"this_property": ["The learned potential PET-OMat, first guess at the structure, which DFT may not use (18 atoms): 6 s on 4 vCPUs (AMD EPYC).", "The learned potential PET-OMat, screening and relaxations of candidate slabs, 4 runs: from 85 s (at most 128 atoms, 1 face) to 12 min (at most 128 atoms, 14 faces) on 16 vCPUs, summing to 21 min.", "r²SCAN relaxation in a fixed cell, 6 runs (cell with vacuum): from 17 s (36 atoms, 12 k-points, 6 steps) to 62 s (90 atoms, 6 k-points, 7 steps) on 16 vCPUs (AMD EPYC), summing to 3.2 min.", "r²SCAN single point, 7 runs (cell with vacuum): from 14 s (36 atoms, 20 k-points) to 41 s (90 atoms, 9 k-points) on 16 vCPUs (AMD EPYC), summing to 3.0 min.", "r²SCAN single point, 5 runs: from 18 s (18 atoms, 60 k-points) to 30 s (36 atoms, 6 k-points, cell with vacuum) on 4 vCPUs (AMD EPYC), summing to 2.0 min.", "r²SCAN single point with band energies, 3 runs (cell with vacuum): from 45 s (54 atoms, 15 k-points, bands at 22 k-points) to 80 s (54 atoms, 20 k-points, bands at 38 k-points) on 16 vCPUs (AMD EPYC), summing to 3.3 min.", "r²SCAN single point with band energies, 2 runs (18 atoms, bands at 1 k-point): 13 s (24 k-points) and 13 s (45 k-points) on 4 vCPUs (AMD EPYC).", "HSE06 single point (18 atoms, 24 k-points): 12 s on 16 vCPUs (AMD EPYC).", "HSE06 single point, 3 runs (cell with vacuum): from 5.6 min (36 atoms, 9 k-points) to 30 min (54 atoms, 4 k-points) on 16 vCPUs (AMD EPYC), summing to 43 min.", "Together these used 20 vCPU-hours.", "These runs were for 3 cuts of its faces together."]}}